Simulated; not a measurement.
{"material": "amorphous SiO₂/largely crystalline HfO₂ with an oxide layer of 50% Al and 50% Ca, at 3.6×10¹⁴ cations/cm²", "family": "thinner and thicker dipole layers between amorphous silica and largely crystalline hafnia", "design": {"dopant": "Al", "codopant": "Ca", "share": 50, "cations": 4}, "added_cations_1e14_per_cm2": {"Al": 1.81, "Ca": 1.81}, "method": "Learned potentials made this structure. NEP89 quenched the two films, and PET-MAD relaxed them, and then, with every mass set to 25 u, melted the middle of the stack at 5000 K, held it at 3200 K for 4.5 ps, cooled it to 1400 K in 9 ps and then to 100 K, and relaxed it. r²SCAN at 500 eV (PAW, Γ point, dipole correction) then relaxed it for up to 12 steps, towards 0.12 eV/Å. Atoms tagged 0 stayed where the potentials put them, and those tagged 2 moved as one body. The undoped stacks' and crystalline oxides' values were calculated beforehand in the DFT code, with the same PAW files. A threshold shift is the vacuum step of a blank, which is the same stack with a layer of HfO₂, less this stack's. The blank's layer has as many cations as this one. What HSE06 adds to the blank is taken from a blank with eight. No cell was tested for whether bonds still join the silica to the hafnia.", "check_against_measurements": "At this dose the method failed its check. With La, Al and Y, mean shifts from the blank were 0.165 V off, where predicting no shift gives 0.166, though the three came out in the measured order. From the stack with no layer, which wasn't the check's zero, they were 0.05 V off. The measured values were interpolated or scaled from other doses, and the other elements and quantities are unchecked at this one. Measured with Al alone, in other stacks: +40 mV for each 10¹⁴/cm² (Suarez-Segovia et al., IEEE Electron Device Letters), and +0.12 V for 0.56 nm of its oxide (Zheng et al., IEEE Transactions on Electron Devices, 2022). No measured shift was compared for Ca.", "limits": "There is no silicon channel, gate metal or fixed charge, and the layer was put at the interface by hand. The potentials have no explicit long-range electrostatics. PET-MAD's energies favour large dipoles more than r²SCAN's do, so it probably exaggerates differences between layers. The slab's free faces can set its gap. The melt's height is fixed by an assumed volume for each oxide, which the added thickness mostly repeats.", "note": "This is one small glass. Its step scatters from glass to glass by 0.6 to 1.2 V, depending on the layer, so only the mean of many is a prediction. A state's shares are as the DFT code divides it among the atoms, and another division would give other shares.", "zero_of_the_shifts": "The blank only adds HfO₂ to HfO₂, which should shift nothing, yet its vacuum step lies 0.21 ± 0.05 V from that of the stack with no layer, for an unknown cause. So the zero of these shifts is unsure by about that much, and those from the blank were mostly more negative than the measured ones.", "threshold_shift_of_all_cells_V": {"mean": -0.305, "standard_error": 0.076, "cells": 128, "mean_from_the_stack_with_no_layer": -0.091}, "r2SCAN": {"vacuum_step_hafnia_less_silica_eV": 0.226, "slab_gap_eV": 3.531, "highest_filled_state_shares": {"Si": 0.01, "O": 0.95, "Hf": 0.03, "Al": 0.01, "Ca": 0.0}, "lowest_empty_state_shares": {"Si": 0.39, "O": 0.58, "Hf": 0.0, "Al": 0.0, "Ca": 0.02}, "threshold_shift_V": -1.486, "largest_force_left_eV_per_angstrom": 0.09, "dopants": {"Al": {"effective_coordination_number": 3.93, "oxygen_bond_angstrom": 1.756, "share_of_its_oxygens_on_Si": 0.25, "share_of_its_oxygens_on_Hf": 0.75}, "Ca": {"effective_coordination_number": 4.6, "oxygen_bond_angstrom": 2.352, "share_of_its_oxygens_on_Si": 0.7, "share_of_its_oxygens_on_Hf": 0.4}}, "Si_O_Si_bridges": 42, "oxygens_on_one_Si": 12, "O_O_bonds": 0}, "structure_from_the_learned_potentials": {"cell_angstrom": [10.5, 10.5, 28.0], "elements": "Si O Si O O O O O O Si O O O O Si Si O Si O Si O O O O Si O Si Si O O Si O O Si Si Si O O O Si O Si O O O Si Si Si Si O O O O O O O O O O O Si Si O O Si O O Si O O O O O O O Hf Hf O O Hf O O O Hf O O Hf O Hf O O Hf O Hf O O Hf Hf O O Hf O O Hf O O O O Hf Hf Hf O O O O O Hf O Hf O O O O O O O O Hf Hf O O O Hf Hf Hf O O O O O O Hf Hf O O O Al Ca O Ca O Al O", "tags": "000101000011010100011110011110011111011001010010000110010001110111100011112121111121212121212111112212112121222211122122222112111221221212221222111111111", "positions_angstrom": [[9.522, 5.212, 6.658], [1.116, 10.161, 7.869], [8.882, 2.516, 6.651], [1.311, 3.283, 18.16], [2.77, 6.05, 5.826], [7.412, 3.259, 15.008], [8.828, 3.955, 5.874], [6.67, 3.954, 9.224], [2.35, 8.626, 5.944], [1.227, 9.735, 6.279], [1.118, 6.285, 15.508], [8.411, 3.004, 12.623], [7.623, 1.512, 6.384], [4.662, 8.235, 10.339], [9.323, 7.994, 6.598], [3.437, 4.391, 9.385], [2.025, 3.406, 5.563], [4.542, 7.228, 9.109], [2.175, 1.933, 7.614], [6.336, 0.35, 12.005], [10.076, 9.748, 9.938], [2.126, 3.997, 10.331], [2.827, 2.42, 12.513], [5.944, 7.46, 8.29], [6.15, 8.318, 6.91], [4.933, 10.013, 12.146], [8.118, 4.089, 13.826], [10.138, 8.135, 9.676], [2.304, 1.146, 10.255], [8.635, 5.38, 8.026], [1.447, 2.0, 6.157], [0.975, 7.582, 10.343], [6.09, 1.715, 11.094], [6.948, 6.82, 13.642], [9.29, 2.765, 11.334], [1.97, 2.562, 11.206], [1.71, 0.561, 5.436], [4.338, 3.115, 9.75], [5.703, 7.433, 12.762], [3.375, 7.465, 6.394], [9.518, 6.581, 5.816], [8.554, 8.744, 11.95], [7.717, 8.217, 6.49], [4.221, 5.755, 9.749], [3.365, 7.484, 8.019], [2.111, 4.739, 6.539], [1.189, 1.752, 17.637], [8.258, 4.146, 9.001], [6.875, 0.624, 7.55], [3.033, 4.495, 7.835], [9.944, 7.774, 8.104], [7.025, 6.97, 15.233], [0.382, 2.676, 11.601], [5.924, 9.937, 7.003], [8.842, 2.826, 8.249], [0.131, 1.454, 9.053], [4.935, 7.755, 5.939], [0.576, 4.932, 7.038], [10.242, 9.147, 5.91], [6.314, 5.267, 17.027], [9.306, 0.565, 9.388], [5.842, 2.573, 9.74], [5.98, 1.523, 8.543], [8.93, 7.683, 10.7], [4.697, 8.405, 11.959], [9.118, 4.158, 10.4], [7.116, 5.247, 13.233], [1.67, 0.915, 8.766], [10.326, 1.927, 6.279], [8.086, 10.448, 8.396], [1.487, 3.368, 15.136], [3.205, 8.078, 12.44], [9.564, 9.826, 15.643], [9.741, 9.651, 12.573], [1.185, 4.663, 22.56], [2.989, 10.087, 18.228], [8.19, 6.108, 21.029], [8.038, 3.15, 18.392], [9.517, 7.821, 17.428], [9.864, 9.912, 17.541], [4.268, 8.715, 17.615], [1.351, 8.842, 17.698], [6.434, 2.272, 20.554], [9.689, 4.149, 18.634], [1.179, 2.22, 22.497], [9.541, 4.782, 14.096], [2.934, 3.516, 22.136], [8.228, 10.29, 18.687], [6.435, 3.522, 22.14], [1.059, 5.672, 18.981], [4.688, 9.914, 22.556], [3.037, 4.513, 18.617], [9.932, 7.515, 20.539], [0.846, 6.855, 17.373], [4.563, 3.327, 18.248], [8.162, 5.645, 18.952], [8.011, 6.522, 16.991], [6.316, 1.588, 15.145], [6.438, 10.242, 20.743], [8.191, 9.92, 22.554], [6.324, 4.164, 18.683], [2.938, 4.986, 20.744], [2.946, 5.975, 17.308], [6.326, 9.784, 18.251], [9.935, 10.242, 20.732], [1.235, 0.506, 13.854], [2.933, 2.265, 20.548], [2.446, 1.066, 16.791], [4.688, 0.857, 21.034], [9.938, 8.769, 22.122], [1.186, 0.854, 21.021], [9.927, 2.269, 20.542], [4.082, 7.046, 15.184], [4.754, 5.787, 18.998], [9.756, 5.246, 16.996], [8.187, 2.227, 22.506], [4.688, 6.105, 21.033], [1.623, 5.458, 13.17], [2.94, 8.768, 22.126], [6.448, 7.52, 20.547], [2.942, 7.514, 20.544], [2.94, 10.238, 20.736], [4.682, 4.666, 22.564], [6.655, 7.87, 17.687], [4.701, 0.404, 18.944], [1.188, 7.472, 22.492], [6.422, 0.311, 16.614], [2.5, 1.879, 14.475], [4.83, 6.844, 16.997], [8.198, 7.476, 22.504], [6.437, 4.993, 20.75], [6.838, 0.731, 13.469], [8.186, 0.861, 21.028], [1.187, 6.1, 21.026], [2.451, 7.062, 14.078], [4.681, 2.223, 22.51], [1.278, 0.687, 18.921], [4.693, 7.473, 22.502], [8.188, 4.671, 22.561], [9.937, 4.987, 20.74], [1.103, 8.442, 13.951], [6.443, 8.77, 22.132], [9.934, 3.516, 22.132], [1.189, 9.914, 22.547], [8.195, 7.702, 13.109], [8.675, 1.476, 10.58], [0.697, 4.813, 14.607], [0.433, 5.64, 11.36], [10.233, 1.439, 17.099], [1.517, 9.496, 11.873], [4.447, 1.868, 14.86], [0.001, 9.78, 14.213], [7.358, 9.714, 11.389]]}, "structure_after_r2SCAN": {"cell_angstrom": [10.5, 10.5, 28.0], "elements": "Si O Si O O O O O O Si O O O O Si Si O Si O Si O O O O Si O Si Si O O Si O O Si Si Si O O O Si O Si O O O Si Si Si Si O O O O O O O O O O O Si Si O O Si O O Si O O O O O O O Hf Hf O O Hf O O O Hf O O Hf O Hf O O Hf O Hf O O Hf Hf O O Hf O O Hf O O O O Hf Hf Hf O O O O O Hf O Hf O O O O O O O O Hf Hf O O O Hf Hf Hf O O O O O O Hf Hf O O O Al Ca O Ca O Al O", "tags": "000101000011010100011110011110011111011001010010000110010001110111100011112121111121212121212111112212112121222211122122222112111221221212221222111111111", "positions_angstrom": [[9.522, 5.212, 6.658], [1.116, 10.161, 7.869], [8.882, 2.516, 6.651], [0.706, 3.436, 18.159], [2.77, 6.05, 5.826], [7.202, 3.39, 14.919], [8.828, 3.955, 5.874], [6.67, 3.954, 9.224], [2.35, 8.626, 5.944], [1.227, 9.735, 6.279], [0.666, 6.476, 15.426], [8.269, 2.932, 12.585], [7.623, 1.512, 6.384], [4.561, 8.254, 10.322], [9.323, 7.994, 6.598], [3.409, 4.399, 9.395], [2.025, 3.406, 5.563], [4.542, 7.228, 9.109], [2.175, 1.933, 7.614], [6.098, 0.406, 12.044], [10.123, 9.773, 9.922], [2.104, 3.998, 10.34], [2.68, 2.455, 12.584], [5.944, 7.46, 8.29], [6.15, 8.318, 6.91], [4.699, 10.051, 12.116], [7.935, 4.116, 13.691], [10.022, 8.15, 9.69], [2.269, 1.169, 10.268], [8.635, 5.38, 8.026], [1.447, 2.0, 6.157], [0.76, 7.502, 10.441], [5.98, 1.755, 11.1], [6.802, 6.791, 13.487], [9.21, 2.74, 11.336], [1.909, 2.578, 11.229], [1.71, 0.561, 5.436], [4.311, 3.117, 9.692], [5.51, 7.46, 12.732], [3.375, 7.465, 6.394], [9.518, 6.581, 5.816], [8.35, 8.821, 11.892], [7.717, 8.217, 6.49], [4.223, 5.753, 9.743], [3.365, 7.484, 8.019], [2.111, 4.739, 6.539], [0.602, 1.913, 17.595], [8.258, 4.146, 9.001], [6.875, 0.624, 7.55], [3.033, 4.495, 7.835], [9.944, 7.774, 8.104], [6.909, 6.854, 15.068], [0.304, 2.682, 11.574], [5.924, 9.937, 7.003], [8.842, 2.826, 8.249], [0.127, 1.468, 9.028], [4.935, 7.755, 5.939], [0.576, 4.932, 7.038], [10.242, 9.147, 5.91], [5.719, 5.477, 17.032], [9.314, 0.57, 9.373], [5.814, 2.588, 9.726], [5.98, 1.523, 8.543], [8.666, 7.869, 10.55], [4.497, 8.434, 11.945], [9.067, 4.153, 10.416], [6.956, 5.239, 12.989], [1.67, 0.915, 8.766], [10.326, 1.927, 6.279], [8.086, 10.448, 8.396], [1.193, 3.526, 15.191], [2.998, 8.101, 12.405], [9.245, 9.926, 15.58], [9.528, 9.727, 12.525], [0.566, 4.876, 22.544], [2.408, 10.255, 18.321], [7.572, 6.321, 21.014], [7.442, 3.341, 18.345], [8.961, 7.981, 17.394], [9.354, 10.038, 17.514], [3.692, 8.883, 17.749], [0.793, 8.984, 17.701], [5.814, 2.486, 20.538], [9.101, 4.329, 18.635], [0.56, 2.433, 22.481], [9.378, 4.822, 13.847], [2.315, 3.729, 22.12], [7.672, 10.396, 18.655], [5.816, 3.736, 22.124], [0.449, 5.856, 18.966], [4.069, 10.127, 22.54], [2.414, 4.663, 18.625], [9.313, 7.728, 20.523], [0.287, 6.994, 17.312], [3.971, 3.525, 18.273], [7.574, 5.811, 18.941], [7.472, 6.668, 16.964], [6.02, 1.765, 15.165], [5.819, 10.455, 20.727], [7.572, 10.133, 22.538], [5.735, 4.355, 18.685], [2.319, 5.2, 20.728], [2.343, 6.104, 17.294], [5.762, 9.955, 18.242], [9.316, 10.455, 20.716], [0.948, 0.679, 13.857], [2.314, 2.478, 20.532], [1.908, 1.242, 16.804], [4.069, 1.07, 21.018], [9.319, 8.982, 22.106], [0.567, 1.067, 21.005], [9.308, 2.482, 20.526], [3.728, 7.264, 15.255], [4.137, 5.968, 19.006], [9.225, 5.409, 16.971], [7.568, 2.44, 22.49], [4.069, 6.318, 21.017], [1.487, 5.528, 13.215], [2.321, 8.981, 22.11], [5.83, 7.734, 20.532], [2.323, 7.727, 20.528], [2.321, 10.451, 20.72], [4.063, 4.879, 22.548], [6.09, 8.074, 17.529], [4.12, 0.618, 18.927], [0.569, 7.685, 22.476], [5.95, 0.476, 16.614], [2.2, 2.014, 14.585], [4.246, 7.023, 17.127], [7.579, 7.69, 22.488], [5.818, 5.206, 20.734], [6.497, 0.814, 13.529], [7.567, 1.074, 21.012], [0.568, 6.313, 21.01], [2.172, 7.201, 14.097], [4.062, 2.436, 22.494], [0.642, 0.848, 18.89], [4.074, 7.686, 22.486], [7.568, 4.884, 22.545], [9.318, 5.2, 20.724], [0.909, 8.645, 13.939], [5.824, 8.983, 22.116], [9.315, 3.73, 22.116], [0.57, 10.127, 22.531], [8.044, 7.685, 12.971], [8.628, 1.466, 10.536], [0.439, 4.946, 14.579], [0.279, 5.578, 11.44], [9.662, 1.589, 17.025], [1.343, 9.608, 11.907], [4.157, 2.084, 14.938], [-0.265, 9.929, 14.192], [7.135, 9.801, 11.428]]}, "run_times": ["melt and quench of 2 cells with the learned potential PET-MAD, 64 runs (153 atoms): 3,004 to 7,152 s each on 4 vCPUs (AMD EPYC).", "r²SCAN relaxation, 128 runs (153 atoms): 80 to 699 s each on 16 vCPUs (AMD EPYC, Intel Xeon).", "HSE06 single point, 4 runs (153 atoms): 375 to 753 s each on 16 vCPUs (AMD EPYC, Intel Xeon)."]}